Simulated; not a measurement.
{"formula": "LaVO2(IO3)4·H2O", "space_group": "P2_1", "property": "electric field gradients and quadrupole couplings", "method": {"name": "r²SCAN", "program": "dft", "known_error": "In our tests on 74 crystals, 83 quadrupole couplings of various elements lay typically 10% from the measured ones, and within 25% four times in five, though small ones can be far off."}, "notes": ["The gradients are for atoms at rest. Vzz is the tensor's principal value of largest size. A coupling is the size of eQVzz/h, for the isotope's tabulated quadrupole moment Q (Stone, IAEA, INDC(NDS)-0833, 2021). A site's number counts its element's sites in the structure's order.", "Spin–orbit coupling is left out, which can move the gradients at and beside I. In our tests it moved some heavy elements' by next to nothing, and Bi's in Bi₂Se₃ by over half.", "Our tests had no ²H. Where water or a CH₃, NH₃ or NH₄ group turns, a measured coupling is an average, and can be far smaller.", "The remaining notes are on the crystal's structure and ground state.", "In our tests on thirteen oxides of pentavalent V, the gap in r²SCAN was from 13% narrower than the measured one to 30% wider, and more often wider."], "caution": "Some of these results are doubtful; see the notes after them.", "structure": {"cell": {"a": 7.077, "b": 14.275, "c": 7.18, "beta": 116.73}, "sites": [["La", "2a", 0.0845, 0.0002, 0.4328], ["V", "2a", 0.4174, 0.3281, 0.2074], ["H", "2a", 0.2599, 0.7278, 0.3958], ["H", "2a", 0.0559, 0.722, 0.1839], ["I", "2a", 0.165, 0.8712, 0.9619], ["I", "2a", 0.2491, 0.2527, 0.6843], ["I", "2a", 0.2565, 0.5522, 0.14], ["I", "2a", 0.4672, 0.0962, 0.2361], ["O", "2a", 0.0445, 0.5964, 0.9036], ["O", "2a", 0.0539, 0.3434, 0.5727], ["O", "2a", 0.0749, 0.1553, 0.5682], ["O", "2a", 0.0947, 0.9718, 0.7897], ["O", "2a", 0.2446, 0.9345, 0.2029], ["O", "2a", 0.2111, 0.7201, 0.2458], ["O", "2a", 0.2298, 0.2462, 0.933], ["O", "2a", 0.2281, 0.43, 0.0288], ["O", "2a", 0.2672, 0.2974, 0.3147], ["O", "2a", 0.2937, 0.5292, 0.6468], ["O", "2a", 0.4066, 0.9012, 0.6294], ["O", "2a", 0.4006, 0.0949, 0.4523], ["O", "2a", 0.406, 0.7142, 0.7051], ["O", "2a", 0.4319, 0.8459, 1.0021], ["O", "2a", 0.4815, 0.5932, 0.109]], "relaxed_in": "r²SCAN", "starting_structure": "a calculated one from the Materials Project"}, "values": {"sites": {"La": {"Vzz_1e21_V_per_m2": 11.5, "asymmetry": 0.4, "isotope": "139La", "quadrupole_coupling_size_MHz": 57.4, "highest_NQR_line_MHz": 12.1}, "V": {"Vzz_1e21_V_per_m2": -7.18, "asymmetry": 0.7, "isotope": "51V", "quadrupole_coupling_size_MHz": 9.02, "highest_NQR_line_MHz": 1.83}, "H1": {"Vzz_1e21_V_per_m2": 3.62, "asymmetry": 0.09, "isotope": "2H", "quadrupole_coupling_size_MHz": 0.25, "highest_NQR_line_MHz": 0.193}, "H2": {"Vzz_1e21_V_per_m2": 3.32, "asymmetry": 0.11, "isotope": "2H", "quadrupole_coupling_size_MHz": 0.23, "highest_NQR_line_MHz": 0.179}, "I1": {"Vzz_1e21_V_per_m2": -53.4, "asymmetry": 0.09, "Vzz_axis": "at 59° to its shortest bond (to O)", "isotope": "127I", "quadrupole_coupling_size_MHz": 888, "highest_NQR_line_MHz": 266}, "I2": {"Vzz_1e21_V_per_m2": -53.9, "asymmetry": 0.2, "Vzz_axis": "at 57° to its shortest bond (to O)", "isotope": "127I", "quadrupole_coupling_size_MHz": 896, "highest_NQR_line_MHz": 267}, "I3": {"Vzz_1e21_V_per_m2": -57.1, "asymmetry": 0.31, "Vzz_axis": "at 54° to its shortest bond (to O)", "isotope": "127I", "quadrupole_coupling_size_MHz": 950, "highest_NQR_line_MHz": 280}, "I4": {"Vzz_1e21_V_per_m2": -54.6, "asymmetry": 0.21, "Vzz_axis": "at 55° to its shortest bond (to O)", "isotope": "127I", "quadrupole_coupling_size_MHz": 908, "highest_NQR_line_MHz": 270}, "O1": {"Vzz_1e21_V_per_m2": 15.2, "asymmetry": 0.07, "isotope": "17O", "quadrupole_coupling_size_MHz": 9.39, "highest_NQR_line_MHz": 2.81}, "O2": {"Vzz_1e21_V_per_m2": 14.7, "asymmetry": 0.15, "isotope": "17O", "quadrupole_coupling_size_MHz": 9.11, "highest_NQR_line_MHz": 2.72}, "O3": {"Vzz_1e21_V_per_m2": 14.5, "asymmetry": 0.07, "isotope": "17O", "quadrupole_coupling_size_MHz": 8.99, "highest_NQR_line_MHz": 2.69}, "O4": {"Vzz_1e21_V_per_m2": 14.1, "asymmetry": 0.27, "isotope": "17O", "quadrupole_coupling_size_MHz": 8.75, "highest_NQR_line_MHz": 2.59}, "O5": {"Vzz_1e21_V_per_m2": 14.6, "asymmetry": 0.18, "isotope": "17O", "quadrupole_coupling_size_MHz": 9.06, "highest_NQR_line_MHz": 2.7}, "O6": {"Vzz_1e21_V_per_m2": -11.7, "asymmetry": 0.95, "isotope": "17O", "quadrupole_coupling_size_MHz": 7.21, "highest_NQR_line_MHz": 1.92}, "O7": {"Vzz_1e21_V_per_m2": 13.8, "asymmetry": 0.2, "isotope": "17O", "quadrupole_coupling_size_MHz": 8.52, "highest_NQR_line_MHz": 2.54}, "O8": {"Vzz_1e21_V_per_m2": 12.2, "asymmetry": 0.38, "isotope": "17O", "quadrupole_coupling_size_MHz": 7.56, "highest_NQR_line_MHz": 2.21}, "O9": {"Vzz_1e21_V_per_m2": 3.7, "asymmetry": 0.71, "isotope": "17O", "quadrupole_coupling_size_MHz": 2.29, "highest_NQR_line_MHz": 0.636}, "O10": {"Vzz_1e21_V_per_m2": 15.3, "asymmetry": 0.08, "isotope": "17O", "quadrupole_coupling_size_MHz": 9.47, "highest_NQR_line_MHz": 2.84}, "O11": {"Vzz_1e21_V_per_m2": 4.89, "asymmetry": 0.92, "isotope": "17O", "quadrupole_coupling_size_MHz": 3.03, "highest_NQR_line_MHz": 0.811}, "O12": {"Vzz_1e21_V_per_m2": 13.7, "asymmetry": 0.02, "isotope": "17O", "quadrupole_coupling_size_MHz": 8.46, "highest_NQR_line_MHz": 2.54}, "O13": {"Vzz_1e21_V_per_m2": 13.4, "asymmetry": 0.42, "isotope": "17O", "quadrupole_coupling_size_MHz": 8.32, "highest_NQR_line_MHz": 2.42}, "O14": {"Vzz_1e21_V_per_m2": 14.5, "asymmetry": 0.28, "isotope": "17O", "quadrupole_coupling_size_MHz": 8.95, "highest_NQR_line_MHz": 2.64}, "O15": {"Vzz_1e21_V_per_m2": 14.7, "asymmetry": 0.11, "isotope": "17O", "quadrupole_coupling_size_MHz": 9.11, "highest_NQR_line_MHz": 2.73}}}, "ground_state": {"method": "r²SCAN", "program": "dft", "energy_above_hull_meV_per_atom": 0, "magnetic_order": "none"}, "notes_on_the_results": {"notes": ["By Löwdin's projections, I2's p orbital along the axis of Vzz holds 1.15 electrons, and the two across it 0.83 each on average; I3's p orbital along the axis of Vzz holds 1.16 electrons, and the two across it 0.84 each on average; I4's p orbital along the axis of Vzz holds 1.15 electrons, and the two across it 0.83 each on average. These counts move charge from anions to cations, so they compare only between sites with like neighbours, and to about 0.03 electron. In our tests such counts followed large changes of a gradient, but not always those of about 10%.", "Where the asymmetry is near 1, Vzz's sign and axis say little.", "The remaining notes are on the crystal's structure and ground state.", "The crystal's relaxation moved far from the starting structure."]}, "run_times": {"this_property": ["r²SCAN single point with electric field gradients (46 atoms, 60 k-points): 30 s on 16 vCPUs (AMD EPYC).", "r²SCAN single point (46 atoms, 60 k-points): 38 s on 16 vCPUs (AMD EPYC).", "Together these used 18 vCPU-minutes."]}}